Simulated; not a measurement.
{"material": "amorphous SiO₂/largely crystalline HfO₂ with an oxide layer of 50% Ga and 50% Nb", "family": "dipole layers between amorphous silica and largely crystalline hafnia", "design": {"dopant": "Ga", "codopant": "Nb", "share": 50}, "added_cations_1e14_per_cm2": {"Ga": 3.63, "Nb": 3.63}, "method": "Learned potentials made this structure. NEP89 quenched the two films, and PET-MAD relaxed them, and then, with every mass set to 25 u, melted the middle of the stack at 5000 K, held it at 3200 K for 4.5 ps, cooled it to 1400 K in 9 ps and then to 100 K, and relaxed it. r²SCAN at 500 eV (PAW, Γ point, dipole correction) then relaxed it for up to 12 steps, towards 0.12 eV/Å. Atoms tagged 0 stayed where the potentials put them, and those tagged 2 moved as one body. The undoped stacks' and crystalline oxides' values were calculated beforehand in the DFT code, with the same PAW files. A threshold shift is the vacuum step of a blank, which is the same stack with a layer of HfO₂, less this stack's.", "check_against_measurements": "This method missed its check: for six elements, differences between mean shifts were 0.32 V off, where 0.25 was allowed and predicting no change gives 0.44. That supports a large change's direction, and not its size. The other quantities are unchecked. No measured shift was compared for Ga. No measured shift was compared for Nb.", "limits": "There is no silicon channel, gate metal or fixed charge, and the layer was put at the interface by hand. The potentials have no explicit long-range electrostatics. PET-MAD's energies favour large dipoles more than r²SCAN's do, so it probably exaggerates differences between layers. The slab's free faces can set its gap. The melt's height is fixed by an assumed volume for each oxide, which the added thickness mostly repeats.", "note": "This is one small glass. Its step scatters from glass to glass by 0.6 to 1.2 V, depending on the layer, so only the mean of many is a prediction. A state's shares are as the DFT code divides it among the atoms, and another division would give other shares.", "zero_of_the_shifts": "The blank only adds HfO₂ to HfO₂, which should shift nothing, yet its vacuum step lies 0.26 ± 0.05 V from that of the stack with no layer, for an unknown cause. So the zero of these shifts is unsure by about that much, and those from the blank were mostly more negative than the measured ones. This layer's mean shift is negative from the blank and positive from the stack with no layer, so the calculation doesn't show which way it moves a threshold.", "threshold_shift_of_all_cells_V": {"mean": -0.053, "standard_error": 0.07, "cells": 127, "mean_from_the_stack_with_no_layer": 0.209}, "r2SCAN": {"vacuum_step_hafnia_less_silica_eV": -0.837, "slab_gap_eV": 3.462, "highest_filled_state_shares": {"O": 0.94, "Si": 0.04, "Hf": 0.0, "Nb": 0.01, "Ga": 0.01}, "lowest_empty_state_shares": {"O": 0.31, "Si": 0.01, "Hf": 0.05, "Nb": 0.6, "Ga": 0.02}, "threshold_shift_V": -0.734, "largest_force_left_eV_per_angstrom": 0.506, "dopants": {"Ga": {"effective_coordination_number": 4.55, "oxygen_bond_angstrom": 1.889, "share_of_its_oxygens_on_Si": 0.21, "share_of_its_oxygens_on_Hf": 0.63}, "Nb": {"effective_coordination_number": 4.76, "oxygen_bond_angstrom": 1.929, "share_of_its_oxygens_on_Si": 0.32, "share_of_its_oxygens_on_Hf": 0.47}}, "Si_O_Si_bridges": 42, "oxygens_on_one_Si": 11, "O_O_bonds": 0}, "structure_from_the_learned_potentials": {"cell_angstrom": [10.5, 10.5, 29.0], "elements": "O Si Si O O Si Si O O Si O O O O O O Si Si O O O O O Si O O O O O Si O O Si Si Si O O O O O Si O Si O O Si O Si O O O O O O Si Si Si O Si O Si O O O O O Si Si Si O O O O O O O Hf O O Hf Hf O Hf O Hf O O Hf O O O Hf O O Hf O Hf O O Hf O O O O Hf O O O Hf Hf O O O Hf O Hf O Hf O O O Hf O Hf O Hf O O O Hf O O Hf O O Hf O Hf O O O Hf O O Nb O Ga O O O Ga O O O O O Nb O Nb Ga O O Ga O O Nb O O", "tags": "011101101001001000001100111100000101100011010011010001100011010011011000122121121211212112122221111211222212211222212111211221121211122122112122111111111111111111111111", "positions_angstrom": [[3.617, 1.126, 7.344], [7.647, 9.895, 14.741], [6.771, 1.5, 11.147], [7.999, 1.072, 10.16], [2.63, 7.328, 5.517], [6.738, 4.806, 10.933], [1.694, 1.054, 10.662], [6.095, 4.151, 5.754], [0.578, 9.24, 15.554], [1.507, 3.139, 6.14], [9.418, 0.23, 5.971], [1.906, 8.072, 9.985], [2.141, 4.634, 5.901], [0.182, 6.115, 5.963], [6.288, 3.186, 10.239], [10.441, 2.784, 5.808], [6.279, 2.517, 5.945], [1.749, 6.162, 6.293], [7.219, 9.412, 6.823], [8.988, 1.961, 7.894], [4.696, 8.505, 11.017], [5.427, 0.587, 11.055], [2.459, 2.173, 5.243], [8.832, 9.543, 6.924], [6.399, 4.48, 12.468], [5.849, 6.09, 10.489], [8.373, 7.552, 11.213], [2.252, 6.449, 12.186], [9.32, 8.074, 6.528], [2.61, 7.685, 8.613], [4.846, 8.746, 6.284], [6.202, 2.205, 7.544], [6.778, 5.261, 6.745], [8.183, 7.741, 12.857], [9.443, 6.507, 6.899], [0.25, 0.941, 9.873], [2.774, 10.34, 10.821], [1.699, 2.822, 7.735], [9.465, 6.393, 8.531], [7.808, 2.2, 5.493], [1.312, 7.509, 11.396], [8.277, 5.073, 10.515], [3.26, 8.761, 6.061], [0.106, 6.509, 10.903], [5.09, 1.649, 5.228], [9.194, 1.832, 6.269], [2.708, 2.028, 9.877], [6.045, 5.536, 13.68], [9.324, 9.931, 8.422], [7.166, 1.934, 12.594], [3.969, 6.852, 8.927], [2.619, 8.9, 7.538], [6.53, 4.688, 8.245], [9.493, 7.53, 13.834], [4.217, 9.998, 11.534], [3.077, 2.262, 8.371], [6.088, 8.315, 7.19], [6.265, 6.781, 6.7], [9.174, 6.434, 10.207], [1.041, 8.793, 12.334], [3.602, 1.123, 5.713], [1.356, 1.813, 12.021], [8.343, 5.433, 6.4], [1.749, 6.509, 7.901], [7.518, 9.164, 13.266], [7.149, 6.66, 13.454], [5.746, 3.326, 8.622], [9.29, 0.895, 9.137], [5.148, 7.441, 9.888], [5.972, 8.356, 8.823], [3.092, 10.142, 5.21], [4.138, 3.494, 8.471], [3.874, 9.956, 13.099], [0.284, 7.913, 21.766], [0.333, 9.664, 23.721], [7.054, 7.966, 18.279], [1.699, 9.662, 22.246], [9.704, 3.05, 13.369], [3.006, 10.136, 16.428], [6.948, 2.656, 22.264], [0.348, 7.779, 19.566], [5.536, 0.91, 21.776], [7.919, 2.817, 17.691], [1.398, 2.728, 20.161], [9.539, 4.407, 23.356], [3.395, 4.992, 15.578], [8.391, 9.66, 23.786], [0.098, 4.407, 19.626], [9.499, 7.503, 17.557], [8.059, 4.406, 21.978], [6.082, 4.928, 15.174], [6.948, 6.157, 22.264], [3.134, 9.66, 23.78], [8.393, 6.16, 23.786], [1.698, 2.662, 22.243], [6.509, 6.152, 20.062], [8.03, 6.191, 18.434], [1.364, 6.087, 20.137], [1.478, 8.116, 17.986], [6.951, 9.658, 22.26], [4.606, 0.19, 18.298], [6.57, 9.686, 20.18], [5.578, 2.656, 23.737], [5.532, 4.405, 21.778], [1.697, 6.162, 22.246], [2.814, 7.913, 21.962], [9.355, 6.14, 19.863], [8.062, 7.908, 21.973], [9.538, 7.909, 23.356], [0.126, 0.846, 19.528], [4.175, 4.426, 18.142], [5.533, 7.901, 21.777], [8.392, 2.656, 23.79], [9.54, 0.909, 23.355], [5.578, 6.154, 23.737], [2.818, 2.87, 18.601], [0.282, 4.411, 21.765], [5.847, 1.017, 19.592], [10.025, 0.333, 17.488], [9.515, 9.492, 19.598], [0.335, 2.662, 23.722], [1.186, 0.68, 16.332], [6.88, 2.774, 20.07], [4.281, 4.41, 23.358], [5.577, 9.658, 23.727], [4.722, 0.832, 16.301], [4.911, 2.455, 14.982], [2.816, 0.91, 21.96], [6.859, 4.577, 18.06], [4.281, 7.909, 23.358], [4.15, 8.048, 19.11], [0.605, 2.68, 15.749], [2.912, 9.37, 18.467], [2.812, 4.414, 21.962], [0.334, 6.16, 23.723], [8.36, 9.538, 17.943], [0.287, 0.916, 21.764], [4.282, 0.909, 23.357], [8.34, 8.875, 15.869], [9.354, 4.621, 17.672], [8.065, 0.908, 21.97], [5.537, 4.255, 19.629], [3.135, 2.661, 23.773], [3.135, 6.163, 23.778], [2.752, 6.044, 13.999], [8.072, 2.891, 15.792], [8.214, 2.224, 14.099], [1.584, 9.578, 20.114], [1.808, 0.966, 18.365], [0.531, 5.994, 15.604], [0.357, 4.392, 16.517], [4.326, 2.54, 19.904], [1.592, 0.736, 14.317], [7.494, 0.798, 18.276], [8.732, 0.554, 14.562], [6.243, 10.34, 15.428], [0.941, 2.613, 13.695], [5.781, 2.375, 17.419], [10.132, 7.722, 15.646], [2.152, 9.485, 13.663], [1.82, 4.206, 13.65], [4.552, 6.095, 13.432], [5.794, 7.992, 19.783], [3.203, 2.322, 16.722], [2.47, 7.768, 14.515], [4.776, 3.855, 16.168], [1.382, 4.234, 18.06], [9.533, 2.542, 19.187]]}, "structure_after_r2SCAN": {"cell_angstrom": [10.5, 10.5, 29.0], "elements": "O Si Si O O Si Si O O Si O O O O O O Si Si O O O O O Si O O O O O Si O O Si Si Si O O O O O Si O Si O O Si O Si O O O O O O Si Si Si O Si O Si O O O O O Si Si Si O O O O O O O Hf O O Hf Hf O Hf O Hf O O Hf O O O Hf O O Hf O Hf O O Hf O O O O Hf O O O Hf Hf O O O Hf O Hf O Hf O O O Hf O Hf O Hf O O O Hf O O Hf O O Hf O Hf O O O Hf O O Nb O Ga O O O Ga O O O O O Nb O Nb Ga O O Ga O O Nb O O", "tags": "011101101001001000001100111100000101100011010011010001100011010011011000122121121211212112122221111211222212211222212111211221121211122122112122111111111111111111111111", "positions_angstrom": [[3.617, 1.126, 7.344], [7.812, 9.843, 14.505], [6.712, 1.432, 11.07], [7.967, 1.034, 10.113], [2.63, 7.328, 5.517], [6.796, 4.797, 10.866], [1.689, 1.022, 10.627], [6.095, 4.151, 5.754], [0.533, 9.218, 14.98], [1.507, 3.139, 6.14], [9.418, 0.23, 5.971], [1.869, 8.1, 9.946], [2.141, 4.634, 5.901], [0.182, 6.115, 5.963], [6.296, 3.152, 10.202], [10.441, 2.784, 5.808], [6.279, 2.517, 5.945], [1.749, 6.162, 6.293], [7.219, 9.412, 6.823], [8.988, 1.961, 7.894], [4.652, 8.486, 11.026], [5.359, 0.53, 11.026], [2.459, 2.173, 5.243], [8.832, 9.543, 6.924], [6.488, 4.44, 12.391], [5.907, 6.096, 10.451], [8.531, 7.529, 11.068], [2.508, 6.329, 11.936], [9.32, 8.074, 6.528], [2.61, 7.685, 8.613], [4.846, 8.746, 6.284], [6.202, 2.205, 7.544], [6.778, 5.261, 6.745], [8.372, 7.698, 12.708], [9.443, 6.507, 6.899], [0.255, 0.874, 9.836], [2.688, 10.318, 11.064], [1.699, 2.822, 7.735], [9.465, 6.393, 8.531], [7.808, 2.2, 5.493], [1.418, 7.379, 11.348], [8.338, 5.017, 10.461], [3.26, 8.761, 6.061], [0.226, 6.341, 10.866], [5.09, 1.649, 5.228], [9.194, 1.832, 6.269], [2.83, 1.814, 9.823], [6.174, 5.569, 13.544], [9.324, 9.931, 8.422], [7.078, 1.824, 12.52], [3.969, 6.852, 8.927], [2.619, 8.9, 7.538], [6.53, 4.688, 8.245], [9.626, 7.341, 13.673], [4.188, 9.955, 11.627], [3.077, 2.262, 8.371], [6.088, 8.315, 7.19], [6.265, 6.781, 6.7], [9.284, 6.353, 10.174], [1.175, 8.584, 12.367], [3.602, 1.123, 5.713], [1.311, 2.121, 11.715], [8.343, 5.433, 6.4], [1.749, 6.509, 7.901], [7.769, 9.171, 13.011], [7.239, 6.701, 13.254], [5.746, 3.326, 8.622], [9.282, 0.884, 9.127], [5.149, 7.438, 9.894], [5.972, 8.356, 8.823], [3.092, 10.142, 5.21], [4.138, 3.494, 8.471], [3.933, 9.876, 13.232], [0.141, 7.542, 21.231], [0.19, 9.294, 23.186], [6.829, 7.595, 17.754], [1.556, 9.292, 21.711], [9.589, 3.098, 13.134], [2.848, 9.832, 15.726], [6.805, 2.285, 21.73], [0.156, 7.429, 19.052], [5.394, 0.54, 21.241], [7.77, 2.455, 17.434], [1.28, 2.352, 19.628], [9.396, 4.036, 22.822], [3.627, 4.762, 15.251], [8.249, 9.29, 23.251], [-0.068, 4.054, 19.169], [9.332, 7.211, 17.289], [7.916, 4.035, 21.443], [6.281, 4.945, 15.021], [6.805, 5.786, 21.729], [2.992, 9.29, 23.246], [8.25, 5.789, 23.251], [1.556, 2.291, 21.708], [6.324, 5.795, 19.553], [7.839, 5.852, 17.991], [1.21, 5.776, 19.587], [1.178, 7.88, 17.233], [6.808, 9.287, 21.725], [4.433, -0.204, 17.657], [6.402, 9.312, 19.602], [5.435, 2.285, 23.202], [5.389, 4.035, 21.243], [1.555, 5.792, 21.711], [2.671, 7.542, 21.427], [9.154, 5.8, 19.452], [7.919, 7.537, 21.438], [9.395, 7.538, 22.821], [0.035, 0.491, 19.047], [4.005, 4.117, 17.707], [5.39, 7.531, 21.242], [8.249, 2.285, 23.255], [9.397, 0.539, 22.82], [5.436, 5.784, 23.202], [2.68, 2.535, 18.023], [0.139, 4.041, 21.23], [5.597, 0.662, 19.024], [9.851, 0.073, 17.135], [9.368, 9.154, 19.223], [0.192, 2.291, 23.187], [0.956, 0.558, 15.866], [6.706, 2.417, 19.536], [4.138, 4.039, 22.823], [5.434, 9.288, 23.192], [4.578, 0.599, 15.665], [4.988, 2.369, 14.61], [2.673, 0.54, 21.425], [6.608, 4.235, 17.55], [4.138, 7.538, 22.823], [3.92, 7.717, 18.538], [0.314, 2.503, 15.452], [2.738, 9.039, 17.798], [2.669, 4.044, 21.427], [0.191, 5.789, 23.188], [8.139, 9.199, 17.643], [0.144, 0.545, 21.229], [4.139, 0.538, 22.822], [8.427, 8.744, 15.602], [9.151, 4.279, 17.368], [7.922, 0.538, 21.435], [5.332, 3.889, 19.161], [2.992, 2.291, 23.238], [2.992, 5.792, 23.243], [2.898, 5.829, 13.765], [7.796, 2.711, 15.549], [8.21, 2.152, 13.899], [1.466, 9.165, 19.523], [1.711, 0.577, 17.854], [0.283, 5.763, 15.43], [0.104, 4.159, 16.177], [4.128, 2.162, 19.403], [1.492, 0.82, 13.914], [7.327, 0.478, 17.869], [8.893, 0.528, 14.402], [6.351, 10.252, 15.089], [0.841, 2.627, 13.44], [5.577, 2.015, 17.076], [10.29, 7.581, 15.505], [2.165, 9.261, 13.818], [1.768, 4.217, 13.55], [4.706, 6.171, 13.296], [5.561, 7.633, 19.242], [3.002, 1.933, 16.172], [2.282, 7.371, 14.527], [5.038, 3.696, 15.868], [1.233, 3.92, 17.619], [9.381, 2.204, 18.838]]}, "run_times": ["melt and quench of 2 cells with the learned potential PET-MAD, 64 runs (168 atoms): 3,096 to 5,842 s each on 4 vCPUs (AMD EPYC, Intel Xeon).", "r²SCAN relaxation, 127 runs (168 atoms): 116 to 860 s each on 16 vCPUs (AMD EPYC, Intel Xeon).", "HSE06 single point, 4 runs (168 atoms): 423 to 811 s each on 16 vCPUs (AMD EPYC, Intel Xeon)."]}